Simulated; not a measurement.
{"formula": "Ca4Sb2S", "space_group": "I-42d", "property": "effective masses", "method": {"name": "r²SCAN+rVV10 without spin–orbit coupling or phonons, as the bare bands' conductivity masses, averaged over each edge's carriers at 300 K", "program": "The DFT code and BoltzTraP2 26.3.1", "known_error": "In our tests against HSE06 with spin–orbit coupling, r²SCAN's mean masses were 8% off for the electrons of 12 semiconductors and 13% off for the holes of nine, which were mostly too light."}, "notes": ["A carrier's mass is the harmonic mean over directions.", "The distance to the next band is the least at one k-point, among the states within 0.1 eV of the edge.", "Spin–orbit coupling on its heavy atoms can change the masses markedly.", "Spin–orbit coupling splits a degenerate valence top, and can make the holes' density-of-states mass lighter.", "The remaining notes are on the crystal's structure and ground state.", "The gap in r²SCAN+rVV10 is typically 20 to 30% too narrow, by our tests.", "With spin–orbit coupling a gap in r²SCAN+rVV10 is usually too narrow, so it needn't be nearer the real one than the gap without."], "structure": {"cell": {"a": 9.103, "c": 9.419}, "sites": [["Ca", "16e", 0.071, 0.1903, 0.3041], ["Sb", "8d", 0.3724, 0.25, 0.125], ["S", "4a", 0, 0, 0]], "relaxed_in": "r²SCAN+rVV10", "starting_structure": "a calculated one from the Materials Project"}, "values": {"electron_mass_mₑ": 0.97, "electron_masses_by_direction_mₑ": {"in the ab plane": 3.6, "along c": 0.39}, "electron_density_of_states_mass_mₑ": 1.6, "effective_density_of_conduction_states_at_300_K_per_cm3": 4.9e+19, "conduction_bottom_at": "Γ", "distance_to_the_next_conduction_band_eV": 0.17, "hole_mass_mₑ": 0.52, "hole_masses_by_direction_mₑ": {"in the ab plane": 0.46, "along c": 0.7}, "hole_density_of_states_mass_mₑ": 0.91, "effective_density_of_valence_states_at_300_K_per_cm3": 2.2e+19, "valence_top_at": "Γ", "distance_to_the_next_valence_band_eV": 0.0}, "ground_state": {"method": "r²SCAN+rVV10", "program": "dft", "energy_above_hull_meV_per_atom": 68, "magnetic_order": "none"}, "notes_on_the_results": {"notes": ["Two bands meet at the valence top, to within 5 meV."]}, "run_times": {"this_property": ["r²SCAN+rVV10 single point with band energies, 6 runs (14 atoms, 3×3×3 k-mesh): from 9 s (bands at 27 k-points) to 38 s (bands at 320 k-points) on 16 vCPUs (AMD EPYC), summing to 2.4 min.", "BoltzTraP2, band interpolation and Boltzmann transport (14 atoms, 9 bands, 485 irreducible k-points): 12 s on 4 vCPUs (AMD EPYC).", "Together these used 39 vCPU-minutes."]}}